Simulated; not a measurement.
{"formula": "Ca3CoMnO6", "space_group": "C2/c", "property": "dielectric response", "method": {"name": "r²SCAN+U (U = 2.3 eV on Co and 1.7 eV on Mn) finite displacements for the vibrations and the Born charges, by forces and Berry phases, and HSE06 perturbation theory for the electronic permittivity, at 0 K, in its magnetic order", "program": "dft", "known_error": "In our tests of this method on magnetic insulators in which HSE06 gave a value, most of them with a U, the electronic permittivity was typically 5% from the measured one (12 crystals, whose mean errors reached 10%), and the static one typically 7% (15, many measured at room temperature, whose mean errors reached 21%)."}, "notes": ["The indices and the reflectance, at normal incidence, hold well below the gap and above the vibrations, and the polarisability is by Clausius and Mossotti's relation. A single permittivity is a mean over directions, and the single index and the reflectance follow from the mean electronic permittivity. The principal indices are listed lowest first, and the birefringence is their spread.", "Tensors have x along a and y in the plane of a and b, and a Born tensor is that of the atom at its site's listed position, with a row for each direction of the field. An element's sites are numbered in the structure's order.", "The listed frequencies are harmonic, at Γ and transverse, with each degenerate set given once, and a negative one is imaginary. Stability away from Γ wasn't calculated.", "The remaining notes are on the crystal's structure and ground state.", "In our tests on oxides, the gap in r²SCAN with a U missed measured ones by 0.5 eV on average, and was about as often too wide as too narrow.", "r²SCAN+U can choose the wrong magnetic order, or give one to a crystal that really has none.", "With a U, an order of the d orbitals can distort a crystal far more than it really does."], "caution": "Some of these results are doubtful; see the notes after them.", "structure": {"cell": {"a": 8.809, "b": 9.118, "c": 6.32, "beta": 92.64}, "sites": [["Ca", "4e", 0, 0.1107, 0.25], ["Ca", "8f", 0.1829, 0.43, 0.3877], ["Co", "4e", 0, 0.7454, 0.25], ["Mn", "4c", 0.25, 0.25, 0], ["O", "8f", 0.0644, 0.3508, 0.0434], ["O", "8f", 0.1309, 0.0845, 0.9156], ["O", "8f", 0.2333, 0.3142, 0.7137]], "relaxed_in": "r²SCAN+U (U = 2.3 eV on Co and 1.7 eV on Mn)", "starting_structure": "a measured one from the Crystallography Open Database"}, "values": {"static_permittivity": null, "electronic_permittivity": 4.3, "ionic_permittivity": null, "refractive_index": 2.07, "principal_refractive_indices": [2.011, 2.05, 2.159], "birefringence": 0.147, "reflectance_below_the_gap": 0.122, "electronic_polarisability_Å3_per_formula_unit": 15.9, "static_permittivity_tensor": null, "electronic_permittivity_tensor": [[4.49, 0, 0.22], [0, 4.05, 0], [0.22, 0, 4.37]], "born_charges_e": [{"site": "Ca1", "mean": 2.64, "tensor": [[2.87, 0, -0.38], [0, 2.6, 0], [-0.45, 0, 2.45]]}, {"site": "Ca2", "mean": 2.59, "tensor": [[2.28, 0.06, -0.18], [0.19, 2.76, 0.27], [-0.12, 0.28, 2.72]]}, {"site": "Co", "mean": 2.12, "tensor": [[2.65, 0, 0.54], [0, 1.28, 0], [0.57, 0, 2.44]]}, {"site": "Mn", "mean": 3.71, "tensor": [[4.1, -0.16, 0.77], [0.05, 3.37, -0.05], [0.79, 0.17, 3.66]]}, {"site": "O1", "mean": -2.26, "tensor": [[-2.88, 0.62, 0.17], [0.53, -1.9, -0.23], [0.02, -0.26, -1.99]]}, {"site": "O2", "mean": -2.29, "tensor": [[-2.13, -0.57, -0.3], [-0.51, -2.75, -0.19], [-0.43, -0.33, -1.98]]}, {"site": "O3", "mean": -2.28, "tensor": [[-2.07, 0, -0.16], [-0.15, -1.74, 0.55], [0.08, 0.49, -3.02]]}], "infrared_active_frequencies_cm-1": [-44, 168, 172, 177, 177, 199, 203, 205, 221, 239, 243, 262, 266, 273, 295, 313, 316, 323, 330, 376, 376, 417, 421, 432, 447, 447, 503, 506, 525, 534, 569, 576, 579], "permittivity_that_each_adds": null, "other_optical_frequencies_cm-1": [-75, 137, 179, 179, 181, 195, 196, 205, 225, 230, 245, 248, 248, 251, 263, 295, 297, 302, 400, 405, 433, 438, 442, 507, 537, 538, 572, 573, 658, 669], "highest_polar_longitudinal_frequency_cm-1": 693}, "ground_state": {"method": "r²SCAN+U", "program": "dft", "energy_above_hull_meV_per_atom": 0, "magnetic_order": "ferrimagnetic"}, "notes_on_the_results": {"notes": ["Perturbation theory here doesn't take r²SCAN with spin, so the electronic permittivity is HSE06's, on the same structure. The field's k-mesh was a little too coarse. So HSE06's response is corrected by half of the change that PBEsol+U shows from that mesh to a converged one, since HSE06's electronic permittivity changed by about that share in our tests. Uncorrected, the mean electronic permittivity is 4.28.", "The static permittivity is too unsure to count as a result. A vibration at Γ is imaginary, at 75i cm⁻¹, so in r²SCAN+U the crystal would distort, unless zero-point motion or heat holds it. The ions' response holds only at a minimum. Moving the atoms along the vibration at 75i cm⁻¹ would lower the space group to P-1. From the electrons and the real vibrations alone, the static permittivity would be 14.2 along b, and from 14.1 to 14.9 in the plane of a and c, with a mean of 14.4.", "The lowest optical vibration's kinetic energy is 64% Co, 19% Ca and 17% O, and the highest one's 100% O.", "By site, the lowest vibration's kinetic energy is 64% Co and 10% Ca2.", "The structure's symmetry forbids piezoelectricity.", "For comparison, the crystal was relaxed again and calculated wholly in PBEsol, with a U of 3.32 eV on Co and 3.9 eV on Mn. Its volume there is 1.4% smaller. That gives a mean electronic permittivity of 5.06 and no firm static one, with the lowest vibration at 71i cm⁻¹. That relaxation, and any run in PBEsol with phonons or Berry phases, count in this record's times, but not in its values.", "The remaining notes are on the crystal's structure and ground state.", "The crystal's relaxation began in space group R-3c with 22 atoms in the primitive cell, and didn't keep that symmetry."]}, "run_times": {"this_property": ["r²SCAN+U finite-difference Γ-point phonons with their ground state (22 atoms, 54 k-points, spin-polarised): 39 min on 16 vCPUs (AMD EPYC).", "r²SCAN+U single point with Berry-phase polarisation, 34 runs (22 atoms, 5×5×5 k-mesh, spin-polarised): 70 s to 4.6 min each on 16 vCPUs, summing to 1.8 h.", "HSE06 single point (22 atoms, 16 k-points, spin-polarised): 2.3 min on 16 vCPUs (AMD EPYC).", "HSE06 DFPT permittivity and Born charges with their ground state (22 atoms, 16 k-points, spin-polarised): 21 min on 32 vCPUs (AMD EPYC).", "PBEsol+U single point, 6 runs (22 atoms, spin-polarised): from 8 s (24 k-points, light settings) to 14 s (36 k-points) on 4 vCPUs (AMD EPYC), summing to 65 s.", "PBEsol+U single point (22 atoms, 150 k-points, spin-polarised): 14 s on 16 vCPUs (AMD EPYC).", "PBEsol+U search for the lowest filling of the orbitals, 3 runs (22 atoms, 12 k-points, spin-polarised, light settings): 7 to 66 s each on 4 vCPUs (AMD EPYC), summing to 80 s.", "PBEsol+U single point with band energies, 4 runs (22 atoms, 150 k-points, spin-polarised): from 16 s (bands at 25 k-points) to 33 s (bands at 100 k-points) on 16 vCPUs (AMD EPYC), summing to 94 s.", "PBEsol+U DFPT permittivity and Born charges with their ground state, 2 runs (22 atoms, spin-polarised): 82 s (16 k-points) and 2.8 min (54 k-points, 96-point k-mesh for the field's response in a reduced basis) on 16 vCPUs (AMD EPYC).", "PBEsol+U relaxation, 2 runs (22 atoms, spin-polarised): 15 s (150 k-points, 2 steps) and 20 s (36 k-points, 7 steps) on 16 vCPUs (AMD EPYC).", "PBEsol+U DFPT Γ-point phonons, permittivity and Born charges with their ground state (22 atoms, 54 k-points, 96-point k-mesh for the field's response in a reduced basis, spin-polarised): 26 min on 16 vCPUs (AMD EPYC).", "Together these used 60 vCPU-hours."]}}